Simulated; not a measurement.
{"formula": "Ta2Nb3", "space_group": "Fmmm", "property": "optical response and colour of a metal", "method": {"name": "r²SCAN", "program": "dft", "known_error": "In our tests on 21 metals, its reflectance near 633 nm missed the measured one by 4 percentage points in the median, but by 19 to 28 in copper, TiN and AuAl₂, and in an earlier test by 38 in VN."}, "notes": ["The spectrum is that of independent particles, without local fields or spin–orbit coupling. The free electrons' damping isn't calculated, but taken as 0.1 eV. The transitions between bands are smeared by 0.1 eV, and their lifetimes, which would smooth peaks and dips, are left out.", "A reflectance is a flat surface's at normal incidence, and the colour is that of its mirror reflection in daylight. They and ε are means over polarisations. The film is free-standing and has that mean ε, and the sunlight is AM1.5G. The sphere is far smaller than the wavelength, and a value for a range is a mean over photon energy. The dip is the lowest clear local minimum from 390 to 750 nm, and its place is only rough.", "The lowest plasmon is taken as the first energy at which ε₁ rises through zero with an ε₂ under 2, or under 5 if that zero is sharp. The strongest peak of energy loss can lie far higher. Over 8 eV ε₁ often grazes zero, so the plasmon can be many eV wide, and another zero could have counted. Its energy hasn't been tested against measurement."], "structure": {"cell": {"a": 3.305, "b": 4.662, "c": 23.418}, "sites": [["Ta", "8i", 0, 0, 0.2003], ["Nb", "4a", 0, 0, 0], ["Nb", "8i", 0, 0, 0.3996]], "relaxed_in": "r²SCAN", "starting_structure": "a calculated one, made by putting other elements into a structure from the Materials Project or the Crystallography Open Database and relaxing it with the learned potential PET-OMat"}, "values": {"unscreened_plasma_energy_of_free_electrons_eV": 8.08, "least_unscreened_plasma_energy_over_polarisations_eV": 7.43, "polarisation_of_plasmon_and_onset": "along a", "lowest_plasmon_eV": 13.7, "interband_onset_eV": null, "reflectance_percent": {"450 nm": 51, "550 nm": 47, "633 nm": 50, "650 nm": 53}, "permittivity_at_633_nm": {"ε1": -2.4, "ε2": 12}, "dip_in_reflectance": {"wavelength_nm": 570, "reflectance_percent": 47}, "interband_ε2": {"0.5 eV": 40, "0.75 eV": 12, "1 eV": 9.5, "1.25 eV": 10, "1.5 eV": 10, "2 eV": 12, "3 eV": 19, "5 eV": 20}, "plasmonic_quality_−ε1/ε2_at_633_nm": 0.19, "colour_CIELAB": {"L*": 75, "a*": 3, "b*": -3, "C*": 4}, "sunlight_absorbed_by_an_opaque_piece_percent": 31, "daylight_through_a_10_nm_film_percent": 29, "width_of_hyperbolic_range_eV": 0.0, "absorption_of_a_small_sphere_in_water_um2_per_um3": {"400 to 700 nm": 15, "700 to 1350 nm": 4.3}, "mean_interband_ε2_from_800_to_2500_nm": 13}, "ground_state": {"method": "r²SCAN", "program": "dft", "energy_above_hull_meV_per_atom": 3, "magnetic_order": "none"}, "notes_on_the_results": {"notes": ["The free electrons' plasma energy is 8.08 eV (8.7 along a, 8.0 along b and 7.4 along c). The plasmon is given for light polarised along a, where the crystal conducts best. That polarisation's ε₁ first rises through zero at 2.08 eV, but with an ε₂ of 14 that is too damped to count as a plasmon. The lowest zero that is sharp, or has little loss, is the plasmon at 13.70 eV.", "Up to 8 eV, the mean ε₂ of the transitions between bands has local peaks of 19 at 2.9 eV and 21 at 5.0 eV. For light polarised along a, the ε₂ of the transitions between bands is already over 1 at 0.3 eV, the lowest energy that is looked at, so no onset is given. A clear window, in which it stays under 1 just above the plasmon, is looked for only where the plasmon lies under 5 eV.", "Between 0.5 and 5 eV, a small sphere of it in water absorbs with its most prominent peak at 1.91 eV, where its cross-section for each volume is 17 μm² per μm³ and ε is −4.1 + 12i for the polarisation that absorbs most. By 5 eV that cross-section has risen further, to 26. The sphere's plasmon needs ε₁ near −3.5 and a small ε₂.", "From 2.97 eV to 3.04 eV, ε₁ is negative for one polarisation and positive for another. But to count as hyperbolic it has to be larger in size than ε₂ in both, and no such range is 0.05 eV wide. Within that stretch it comes nearest at 3.00 eV, where ε is 0.32 + 19i along a, −0.33 + 19i along b and 0.22 + 19i along c."]}, "run_times": {"this_property": ["r²SCAN single point with independent-particle optics (5 atoms, 675 k-points, 53 empty bands): 5.0 min on 4 vCPUs (AMD EPYC)."]}}